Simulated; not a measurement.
{"formula": "Rh2IrPd", "space_group": "R-3m", "property": "electric field gradients and quadrupole couplings", "method": {"name": "r²SCAN", "program": "our DFT code", "known_error": "These runs use's own PAW data, which differ from the ground state's."}, "notes": ["The gradients are for atoms at rest. Vzz is the tensor's principal value of largest size. A coupling is the size of eQVzz/h, for the isotope's tabulated quadrupole moment Q (Stone, IAEA, INDC(NDS)-0833, 2021).", "Spin–orbit coupling is left out, which can move the gradients at and beside Ir. In our tests it moved some heavy elements' by next to nothing, and Bi's in Bi₂Se₃ by over half."], "caution": "Some of these results are doubtful; see the notes after them.", "structure": {"cell": {"a": 2.714, "c": 26.573}, "sites": [["Rh", "6c", 0, 0, 0.252], ["Ir", "3a", 0, 0, 0], ["Pd", "3b", 0, 0, 0.5]], "relaxed_in": "r²SCAN", "starting_structure": "a calculated one from the Alexandria database"}, "values": {"sites": {"Rh": {"Vzz_1e21_V_per_m2": 0.48, "asymmetry": 0.0}, "Ir": {"Vzz_1e21_V_per_m2": 4.5, "asymmetry": 0.0, "Vzz_axis": "along c", "isotope": "191Ir", "quadrupole_coupling_size_MHz": 88.7, "highest_NQR_line_MHz": 44.3}, "Pd": {"Vzz_1e21_V_per_m2": 3.2, "asymmetry": 0.0, "isotope": "105Pd", "quadrupole_coupling_size_MHz": 51.1, "highest_NQR_line_MHz": 15.3}}}, "ground_state": {"method": "r²SCAN", "program": "our DFT code", "energy_above_hull_meV_per_atom": 39, "magnetic_order": "none"}, "notes_on_the_results": {"notes": ["By Löwdin's projections in our DFT code, Ir's d orbitals hold 7.80 electrons, and dxy + dx²−y² − (dxz + dyz)/2 − dz² is +0.03, with z along the axis of Vzz. These counts move charge from anions to cations, so they compare only between sites with like neighbours, and to about 0.03 electron. A positive imbalance makes Vzz more positive, but uneven p orbitals, which aren't counted, often outweigh it.", "The gradient at Pd is what is left of large parts that cancel. In our repeats of gradients over 0.3 × 10²¹ V/m² that passed our other checks, our DFT code's and VASP's sizes differed by over a quarter at 3 of 36 sites of Pd.", "The gradient at Ir is less sure than the known error says.", "At Rh and Pd, a coarser mesh of k-points may change the gradient by up to a quarter, or by 0.04 × 10²¹ V/m² where it is small."]}, "run_times": {"this_property": ["Our DFT code, r²SCAN single point with electric field gradients (4 atoms, 21,296 k-points): 1.7 min on 4 vCPUs (Intel Xeon).", "Our DFT code, r²SCAN single point with electric field gradients on a coarser k-mesh as a check (4 atoms, 8,192 k-points): 46 s on 4 vCPUs (Intel Xeon).", "Our DFT code, r²SCAN single point (4 atoms, 3,456 k-points): 24 s on 4 vCPUs (AMD EPYC).", "Together these used 12 vCPU-minutes."]}}